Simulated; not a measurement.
{"formula": "EuNiAtO6", "space_group": "P312", "property": "magnetocrystalline anisotropy and orbital moments", "method": {"name": "r²SCAN with spin–orbit coupling, by second variation with a local stand-in for r²SCAN's exchange–correlation kernel in the spins' response", "program": "dft", "known_error": "Our tests hardly cover such a crystal, and so don't give its error."}, "notes": ["The finest k-mesh has 2,400 points, with 76 empty bands and a smearing of 0.1 eV.", "The remaining notes are on the crystal's structure and ground state.", "Nearly all the compounds of At from which the hull is built are copies of like elements' compounds, so a missing competing phase is likelier than usual.", "Beside the open 4f shell of trivalent Ce, Eu or Yb, the gap in r²SCAN+U usually opens at the 4f levels, and was 4 to 8 times too narrow in our tests on five oxides.", "r²SCAN+U can choose the wrong magnetic order, or give one to a crystal that really has none."], "caution": "Some of these results are doubtful; see the notes after them.", "structure": {"cell": {"a": 5.258, "c": 5.054}, "sites": [["Eu", "1a", 0, 0, 0], ["Ni", "1d", "1/3", "2/3", 0.5], ["At", "1f", "2/3", "1/3", 0.5], ["O", "6l", 0.3632, 0.0065, 0.721]], "relaxed_in": "r²SCAN+U (U = 2.4 eV on Ni)", "starting_structure": "a guess, made by putting other elements into another crystal's structure, with its cell estimated from like compounds, by learned potentials and a fit to DFT's volumes"}, "values": {"anisotropy_constant_MJ_per_m3": null}, "ground_state": {"method": "r²SCAN+U", "program": "dft", "energy_above_hull_meV_per_atom": 46, "magnetic_order": "ferromagnetic"}, "notes_on_the_results": {"notes": ["None of the figures below is given as a value, since r²SCAN loses the gap that the crystal has in its ground state.", "Spin–orbit coupling is added to the collinear state by second variation. In r²SCAN the spin moments within atomic spheres are Eu 6.07, Ni 1.56 μB. This calculation leaves out the U, so its moments and gap differ from the ground state's. The net spin moment gives μ₀M = 0.77 T. The magnetic atoms are taken to be those of Eu and Ni.", "The easiest direction comes out as [1 0 0.06]. Spins along [120] cost 0.53 meV per magnetic atom more, and along [−0.05 0 1], the hardest, 1.05. The barrier between the first two is K = 1.42 MJ/m³, to within about 0.02 from the k-points and their smearing. The order has less symmetry than the crystal, and these directions are for one of its domains.", "Orbital moments within atomic spheres, in second variation, with the spins along [1 0 0.06] and then along [120], and positive where parallel to the atom's spin: Eu −0.404 and −0.401; Ni 0.071 and 0.070 μB.", "Nor is the anisotropy settled, since self-consistent runs change it by 8.30 meV per magnetic atom, which is more than its size, as where they fill the orbitals in different ways.", "The remaining notes are on the crystal's structure and ground state.", "r²SCAN puts Eu's filled 4f levels too high, which narrows the gap of a compound of divalent Eu or closes it, and its volume can be 5% too small. It also binds trivalent Eu too weakly, by about 0.6 eV for each Eu atom beyond its usual error, in our test against measurement. Spin–orbit coupling, left out unless a result names it, is strong in At. In our r²SCAN tests it raised four astatides' formation energies by 0.2 eV per At atom, lowered KAtF₄'s by as much, and narrowed the astatides' gaps by up to 0.9 eV.", "Its Eu has a moment of about 6 μB, which marks it as trivalent, or nearly so. The real trivalent ion has no moment in its ground state, since its orbital moment, which is left out here, cancels its spin. r²SCAN+U also puts its one empty majority-spin 4f level at or just above the Fermi level, which closes any real gap or makes it far too narrow.", "A distortion to a lower symmetry strains the crystal by up to 0.9% and shifts atoms by up to 0.02 Å, which is averaged out in the structure that is given."]}, "run_times": {"this_property": ["r²SCAN single point with force-theorem magnetic anisotropy (9 atoms, 135 k-points, spin-polarised): 7.7 min on 4 vCPUs (Intel Xeon).", "r²SCAN single point with force-theorem magnetic anisotropy, 2 runs (9 atoms, 300 k-points, spin-polarised): 71 s and 2.5 min (2,400-point k-mesh for the non-self-consistent bands) on 16 vCPUs (AMD EPYC).", "pymatgen, Ewald sums of magnetic dipoles: 1 s on 4 vCPUs (Intel Xeon).", "r²SCAN+SOC single point, 4 runs (9 atoms, 2,400 k-points): 19 min to 1.8 h each on 16 vCPUs, summing to 4.3 h.", "Together these used 70 vCPU-hours."]}}